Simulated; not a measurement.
{"formula": "SrYAuSe2S", "space_group": "Cmcm", "property": "band gap under pressure", "method": {"name": "r²SCAN, from cells of slightly less and more volume with the shape and atoms relaxed, at 0 K", "program": "dft", "known_error": "In our tests of r²SCAN on nine mostly stiff crystals without moments, the gap's dE/d ln V was on average 1.0 eV from the measured one and its dE/dP 7 meV per GPa, though a soft crystal's error per GPa can be many times that."}, "notes": ["The slopes leave out spin–orbit coupling, which can change them.", "The remaining notes are on the crystal's structure and ground state.", "The gap in r²SCAN is typically 20 to 30% too narrow, by our tests."], "caution": "Some of these results are doubtful; see the notes after them.", "values": {"gap_slope_with_pressure_meV_per_GPa": 12.4, "gap_slope_with_log_volume_eV": -0.7, "least_direct_gap_slope_with_log_volume_eV": -0.7, "hydrostatic_bulk_modulus_GPa": 56.5}, "structure": {"cell": {"a": 4.121, "b": 13.642, "c": 10.404}, "sites": [["Sr", "4c", 0, 0.2554, 0.25], ["Y", "4a", 0, 0, 0], ["Au", "4c", 0, 0.5279, 0.25], ["Se", "8f", 0, 0.3551, 0.5541], ["S", "4c", 0, 0.9169, 0.25]], "relaxed_in": "r²SCAN", "starting_structure": "a calculated one from the Open Quantum Materials Database"}, "ground_state": {"method": "r²SCAN", "program": "dft", "energy_above_hull_meV_per_atom": 73, "band_gap_eV": 1.59, "band_gap_with_spin_orbit_eV": 1.54, "magnetic_order": "none"}, "notes_on_the_results": {"notes": ["With 2% less and more volume (steps of 0.02 in ln V), and the shape and atoms relaxed, the pressure changes by +1.19 and −1.08 GPa, which is a bulk modulus of 56.5 GPa. Each 1% of volume changes a by 0.29%, b by 0.39% and c by 0.32%.", "The r²SCAN gap changes by +13 meV when squeezed and by −16 meV when stretched, so dE/d ln V is −0.70 eV and dE/dP is 12.4 meV per GPa.", "The gap stays direct, so the least direct gap has nearly the same slope.", "Its elastic constants didn't settle whether the structure is mechanically stable, and these results are for it with its symmetry kept.", "A slope of under 1 eV in the volume is within the method's error, so even its sign is unsure."]}, "run_times": {"this_property": ["r²SCAN relaxation in a fixed cell, 6 runs (12 atoms, 144 k-points): from 9 s (3 steps) to 21 s (6 steps) on 16 vCPUs (AMD EPYC), summing to 86 s.", "r²SCAN single point with band energies, 3 runs (12 atoms, 48 k-points, bands at 31 k-points): 20 to 54 s each on 4 vCPUs, summing to 94 s.", "Together these used 29 vCPU-minutes."]}}